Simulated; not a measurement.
{"formula": "Gd4Au2O9", "space_group": "Pbcn", "property": "a calculation that gave no result", "of": {"calculation": "magnetocrystalline anisotropy", "settings": {"functional": "r2SCAN", "self-consistent": true}}, "method": {"name": "magnetocrystalline anisotropy, for the crystal as relaxed in r²SCAN", "program": "dft"}, "notes": ["The remaining notes are on the crystal's structure and ground state.", "The measured crystal that matches it was made under high pressure, and may be only metastable at normal pressure.", "The gap in r²SCAN is typically 20 to 30% too narrow, by our tests.", "r²SCAN can choose the wrong magnetic order, or give one to a crystal that really has none."], "structure": {"cell": {"a": 11.771, "b": 5.966, "c": 11.775}, "sites": [["Gd", "8d", 0.011, 0.2411, 0.0904], ["Gd", "8d", 0.1589, 0.1974, 0.764], ["Au", "8d", 0.2283, 0.4192, 0.5107], ["O", "4c", 0, 0.0228, 0.25], ["O", "8d", 0.0758, 0.3873, 0.5886], ["O", "8d", 0.1143, 0.0631, 0.9458], ["O", "8d", 0.1629, 0.4385, 0.3507], ["O", "8d", 0.1972, 0.1268, 0.1594]], "relaxed_in": "r²SCAN", "starting_structure": "a measured one from the Crystallography Open Database"}, "ground_state": {"method": "r²SCAN", "program": "dft", "energy_above_hull_meV_per_atom": 1, "magnetic_order": "antiferromagnetic"}, "notes_on_the_results": {"notes": ["The anisotropy is not settled, since the spins' response to spin–orbit coupling comes out unstable. An unstable response may be the method's fault, or the calculated collinear order may be no minimum."]}, "run_times": {"this_calculation": ["r²SCAN single point with force-theorem magnetic anisotropy, stopped by an error, 2 runs (60 atoms, 12 k-points, spin-polarised): 15 to 28 min each on 16 vCPUs (Intel Xeon).", "r²SCAN single point with force-theorem magnetic anisotropy, stopped by an error (60 atoms, 12 k-points, spin-polarised): 20 min on 32 vCPUs (Intel Xeon).", "Together these used 22 vCPU-hours."]}}